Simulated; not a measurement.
{"material": "amorphous SiO₂/largely crystalline HfO₂ with an oxide layer of 75% Na and 25% Tb", "family": "dipole layers between amorphous silica and largely crystalline hafnia", "design": {"dopant": "Na", "codopant": "Tb", "share": 25}, "added_cations_1e14_per_cm2": {"Na": 5.44, "Tb": 1.81}, "method": "Learned potentials made this structure. NEP89 quenched the two films, and PET-MAD relaxed them, and then, with every mass set to 25 u, melted the middle of the stack at 5000 K, held it at 3200 K for 4.5 ps, cooled it to 1400 K in 9 ps and then to 100 K, and relaxed it. r²SCAN in our DFT code at 500 eV (PAW, Γ point, dipole correction) then relaxed it for up to 12 steps, towards 0.12 eV/Å. Atoms tagged 0 stayed where the potentials put them, and those tagged 2 moved as one body. The undoped stacks' and crystalline oxides' values were calculated beforehand in our DFT code, with the same PAW files. A threshold shift is the vacuum step of a blank, which is the same stack with a layer of HfO₂, less this stack's. The learned potential is poor for open 4f shells, so it melted Y in place of Tb, and only the DFT relaxation tells the two apart. There Tb is trivalent, with its 4f electrons held in the core, so their levels are left out of the gap.", "check_against_measurements": "This method missed its check: for six elements, differences between mean shifts were 0.32 V off, where 0.25 was allowed and predicting no change gives 0.44. That supports a large change's direction, and not its size. The other quantities are unchecked. No measured shift was compared for Na. No measured shift was compared for Tb.", "limits": "There is no silicon channel, gate metal or fixed charge, and the layer was put at the interface by hand. The potentials have no explicit long-range electrostatics. PET-MAD's energies favour large dipoles more than r²SCAN's do, so it probably exaggerates differences between layers. The slab's free faces can set its gap. The melt's height is fixed by an assumed volume for each oxide, which the added thickness mostly repeats.", "note": "This is one small glass. Its step scatters from glass to glass by 0.6 to 1.2 V, depending on the layer, so only the mean of many is a prediction. A state's shares are as our DFT code divides it among the atoms, and another division would give other shares.", "caution": "Some of these results are doubtful; see the notes after them.", "zero_of_the_shifts": "The blank only adds HfO₂ to HfO₂, which should shift nothing, yet its vacuum step lies 0.26 ± 0.05 V from that of the stack with no layer, for an unknown cause. So the zero of these shifts is unsure by about that much, and those from the blank were mostly more negative than the measured ones.", "threshold_shift_of_all_cells_V": {"mean": -1.317, "standard_error": 0.083, "cells": 126, "mean_from_the_stack_with_no_layer": -1.059}, "r2SCAN": {"vacuum_step_hafnia_less_silica_eV": -0.603, "slab_gap_eV": 4.268, "highest_filled_state_shares": {"O": 0.94, "Si": 0.0, "Hf": 0.04, "Na": 0.01, "Tb": 0.01}, "lowest_empty_state_shares": {"O": 0.4, "Si": 0.0, "Hf": 0.6, "Na": 0.0, "Tb": 0.0}, "threshold_shift_V": -0.348, "largest_force_left_eV_per_angstrom": 0.114, "dopants": {"Na": {"effective_coordination_number": 3.65, "oxygen_bond_angstrom": 2.391, "share_of_its_oxygens_on_Si": 0.58, "share_of_its_oxygens_on_Hf": 0.42}, "Tb": {"effective_coordination_number": 5.29, "oxygen_bond_angstrom": 2.265, "share_of_its_oxygens_on_Si": 0.5, "share_of_its_oxygens_on_Hf": 0.5}}, "Si_O_Si_bridges": 46, "oxygens_on_one_Si": 5, "O_O_bonds": 0}, "structure_from_the_learned_potentials": {"cell_angstrom": [10.5, 10.5, 28.0], "elements": "O O O O Si O O Si O O O Si O O Si O O Si O O O O O O O O O O Si O Si O Si O O Si O Si O O O O Si O Si O O Si O O Si Si Si O O Si O O O O O Si Si O Si Si O Si Si Si O O O O O O O O O O Hf Hf Hf Hf Hf O Hf O O Hf Hf O O O O O O O O Hf O O O Hf Hf O Hf O O Hf Hf O Hf O O Hf O O O O O O Hf O O Hf Hf Hf O O Hf Hf Hf O Hf O O O O O O O O O Na O O Tb Tb Na Na Na O Na O O Na O", "tags": "01000010101100001000110010110110011101110110101010101000111111100011011021212121222121112212122222112212122111122221211112211211211122221111122111111111111111", "positions_angstrom": [[1.927, 1.31, 7.478], [7.036, 7.646, 11.399], [3.949, 4.829, 5.707], [0.362, 1.265, 5.357], [1.901, 1.433, 5.845], [4.692, 8.739, 5.223], [6.651, 5.432, 12.254], [2.369, 4.428, 5.837], [1.726, 1.678, 11.854], [0.579, 6.617, 7.281], [0.447, 6.776, 11.983], [5.063, 5.56, 12.568], [9.398, 4.539, 7.058], [5.057, 4.369, 7.908], [8.849, 8.543, 5.903], [2.846, 0.21, 5.331], [0.648, 9.765, 11.75], [0.757, 1.27, 8.595], [10.086, 7.746, 5.181], [2.122, 8.178, 5.702], [8.834, 9.026, 12.717], [8.899, 5.189, 11.402], [7.41, 8.107, 5.27], [7.438, 3.297, 8.283], [5.602, 2.996, 10.114], [5.612, 6.641, 6.516], [4.753, 7.906, 9.347], [2.446, 8.263, 10.463], [5.364, 5.053, 6.477], [0.787, 4.172, 11.656], [4.435, 2.897, 11.224], [6.166, 9.104, 7.341], [8.04, 3.655, 6.806], [3.04, 3.282, 10.427], [0.357, 5.29, 9.43], [9.058, 8.153, 9.084], [9.86, 1.13, 7.79], [0.669, 0.705, 12.625], [4.525, 3.99, 12.402], [0.654, 2.551, 9.564], [2.357, 2.89, 5.283], [8.376, 9.364, 9.951], [7.549, 6.111, 10.908], [6.804, 4.389, 5.996], [1.501, 2.948, 10.897], [1.598, 4.3, 7.292], [4.463, 9.168, 11.742], [5.981, 8.136, 6.033], [6.757, 10.312, 11.745], [1.528, 5.65, 5.082], [5.264, 10.49, 11.15], [9.491, 1.085, 6.203], [6.215, 4.026, 9.054], [8.904, 10.156, 5.751], [3.611, 9.394, 7.529], [0.962, 7.053, 5.764], [4.754, 6.235, 13.96], [0.134, 8.284, 9.427], [8.536, 6.762, 9.633], [1.304, 0.042, 9.469], [6.559, 5.396, 9.764], [7.835, 9.066, 11.485], [3.99, 7.918, 10.795], [8.875, 8.168, 7.477], [4.966, 9.235, 8.42], [0.256, 5.11, 7.796], [4.175, 6.429, 11.392], [10.48, 5.529, 11.09], [3.306, 9.262, 5.929], [1.122, 9.176, 10.292], [5.185, 10.428, 9.511], [8.444, 2.309, 5.983], [2.492, 6.456, 22.856], [0.664, 2.779, 17.256], [2.488, 1.207, 22.859], [6.012, 0.049, 19.212], [5.99, 8.897, 22.914], [9.439, 2.684, 18.94], [4.237, 1.247, 20.904], [4.225, 5.202, 17.21], [9.491, 5.085, 21.384], [4.24, 2.5, 22.488], [0.742, 7.749, 22.486], [9.413, 4.024, 17.246], [7.739, 7.75, 22.486], [1.261, 0.115, 14.006], [0.88, 6.522, 18.73], [9.512, 0.113, 19.193], [7.74, 1.249, 20.904], [0.741, 2.499, 22.487], [0.728, 1.437, 18.799], [2.491, 8.897, 22.918], [9.534, 9.002, 15.37], [0.742, 3.971, 21.098], [0.736, 1.248, 20.902], [2.491, 3.648, 22.916], [9.489, 6.454, 22.856], [7.738, 6.499, 20.901], [9.569, 3.612, 15.356], [2.258, 9.24, 17.158], [5.989, 6.456, 22.856], [9.491, 3.645, 22.909], [5.962, 2.55, 19.15], [2.493, 10.335, 21.389], [9.483, 9.528, 17.223], [5.99, 1.207, 22.859], [5.99, 5.086, 21.385], [2.323, 3.508, 15.4], [9.467, 5.658, 19.114], [7.596, 6.562, 18.732], [4.201, 1.236, 18.739], [7.74, 9.222, 21.098], [5.99, 10.336, 21.389], [9.491, 8.894, 22.91], [5.991, 3.647, 22.913], [7.755, 1.498, 18.777], [4.238, 6.497, 20.899], [2.743, 7.676, 18.358], [0.404, 8.271, 17.925], [2.526, 2.504, 18.903], [5.983, 5.241, 19.265], [4.24, 3.97, 21.099], [4.24, 7.748, 22.486], [4.164, 10.16, 17.288], [0.772, 0.247, 17.023], [7.741, 2.5, 22.487], [6.159, 9.356, 17.348], [5.923, 3.856, 17.662], [4.24, 9.22, 21.1], [2.407, 0.021, 19.221], [2.527, 3.831, 17.315], [4.203, 6.438, 18.795], [9.492, 10.335, 21.387], [0.744, 9.222, 21.1], [2.491, 5.085, 21.386], [7.74, 3.972, 21.097], [8.065, 8.255, 17.884], [7.578, 5.376, 17.142], [4.371, 2.619, 17.184], [6.131, 8.872, 15.509], [2.489, 5.261, 19.276], [9.491, 1.203, 22.859], [0.739, 6.496, 20.902], [0.833, 5.293, 17.205], [7.74, 10.136, 14.381], [7.605, 2.871, 17.207], [2.17, 8.325, 15.434], [0.298, 8.493, 13.733], [0.686, 2.149, 15.138], [2.872, 5.825, 15.042], [6.782, 6.762, 14.982], [3.133, 5.329, 9.276], [4.576, 1.348, 11.715], [4.28, 8.572, 14.269], [7.747, 0.226, 17.133], [5.726, 7.663, 18.41], [8.827, 3.613, 13.108], [9.941, 1.62, 13.077]]}, "structure_after_r2SCAN": {"cell_angstrom": [10.5, 10.5, 28.0], "elements": "O O O O Si O O Si O O O Si O O Si O O Si O O O O O O O O O O Si O Si O Si O O Si O Si O O O O Si O Si O O Si O O Si Si Si O O Si O O O O O Si Si O Si Si O Si Si Si O O O O O O O O O O Hf Hf Hf Hf Hf O Hf O O Hf Hf O O O O O O O O Hf O O O Hf Hf O Hf O O Hf Hf O Hf O O Hf O O O O O O Hf O O Hf Hf Hf O O Hf Hf Hf O Hf O O O O O O O O O Na O O Tb Tb Na Na Na O Na O O Na O", "tags": "01000010101100001000110010110110011101110110101010101000111111100011011021212121222121112212122222112212122111122221211112211211211122221111122111111111111111", "positions_angstrom": [[1.927, 1.31, 7.478], [6.965, 7.58, 11.37], [3.949, 4.829, 5.707], [0.362, 1.265, 5.357], [1.901, 1.433, 5.845], [4.692, 8.739, 5.223], [6.572, 5.425, 12.328], [2.369, 4.428, 5.837], [1.654, 1.459, 11.875], [0.579, 6.617, 7.281], [0.376, 6.608, 11.947], [4.952, 5.435, 12.504], [9.398, 4.539, 7.058], [5.057, 4.369, 7.908], [8.849, 8.543, 5.903], [2.846, 0.21, 5.331], [0.655, 9.525, 11.627], [0.757, 1.27, 8.595], [10.086, 7.746, 5.181], [2.122, 8.178, 5.702], [8.766, 9.011, 12.617], [8.808, 5.076, 11.361], [7.41, 8.107, 5.27], [7.438, 3.297, 8.283], [5.5, 2.83, 9.995], [5.612, 6.641, 6.516], [4.808, 7.868, 9.297], [2.424, 8.094, 10.232], [5.364, 5.053, 6.477], [0.707, 4.025, 11.68], [4.377, 2.747, 11.155], [6.166, 9.104, 7.341], [8.04, 3.655, 6.806], [2.945, 3.126, 10.45], [0.32, 5.206, 9.428], [8.972, 8.069, 9.077], [9.86, 1.13, 7.79], [0.521, 0.43, 12.492], [4.539, 3.846, 12.303], [0.595, 2.473, 9.621], [2.357, 2.89, 5.283], [8.273, 9.297, 9.894], [7.47, 6.04, 10.921], [6.804, 4.389, 5.996], [1.43, 2.772, 10.983], [1.598, 4.3, 7.292], [4.325, 9.05, 11.673], [5.981, 8.136, 6.033], [6.638, 10.206, 11.741], [1.528, 5.65, 5.082], [5.153, 10.377, 11.154], [9.491, 1.085, 6.203], [6.17, 3.942, 9.049], [8.904, 10.156, 5.751], [3.611, 9.394, 7.529], [0.962, 7.053, 5.764], [4.443, 5.961, 13.894], [0.046, 8.141, 9.402], [8.405, 6.675, 9.583], [1.244, -0.062, 9.368], [6.455, 5.259, 9.864], [7.744, 9.011, 11.425], [3.951, 7.8, 10.683], [8.875, 8.168, 7.477], [4.966, 9.235, 8.42], [0.256, 5.11, 7.796], [4.126, 6.309, 11.286], [10.405, 5.362, 11.08], [3.306, 9.262, 5.929], [1.106, 9.039, 10.153], [5.128, 10.411, 9.516], [8.444, 2.309, 5.983], [1.844, 5.718, 22.654], [0.035, 2.191, 17.137], [1.84, 0.469, 22.656], [5.398, -0.649, 19.026], [5.342, 8.158, 22.712], [8.794, 1.998, 18.783], [3.589, 0.508, 20.702], [3.608, 4.546, 17.002], [8.843, 4.347, 21.182], [3.592, 1.762, 22.286], [0.093, 7.01, 22.284], [8.765, 3.399, 17.11], [7.091, 7.011, 22.284], [0.92, -0.21, 13.929], [0.251, 5.859, 18.54], [8.873, -0.582, 19.01], [7.091, 0.511, 20.701], [0.092, 1.76, 22.285], [0.078, 0.775, 18.617], [1.843, 8.159, 22.716], [9.014, 8.278, 15.216], [0.094, 3.232, 20.896], [0.088, 0.51, 20.7], [1.843, 2.91, 22.714], [8.841, 5.715, 22.654], [7.089, 5.761, 20.699], [8.917, 3.063, 15.209], [1.653, 8.626, 17.082], [5.34, 5.718, 22.654], [8.842, 2.906, 22.707], [5.314, 1.853, 18.94], [1.845, 9.597, 21.187], [8.882, 8.843, 17.049], [5.342, 0.469, 22.656], [5.342, 4.347, 21.183], [1.721, 2.989, 15.25], [8.822, 4.946, 18.901], [6.947, 5.875, 18.543], [3.579, 0.564, 18.543], [7.092, 8.484, 20.896], [5.342, 9.598, 21.186], [8.843, 8.155, 22.707], [5.343, 2.909, 22.711], [7.129, 0.808, 18.594], [3.59, 5.759, 20.697], [2.122, 6.978, 18.174], [-0.197, 7.633, 17.798], [1.899, 1.8, 18.725], [5.343, 4.529, 19.062], [3.592, 3.232, 20.897], [3.592, 7.009, 22.284], [3.57, 9.498, 17.122], [0.137, -0.384, 16.858], [7.093, 1.762, 22.285], [5.574, 8.686, 17.191], [5.29, 3.166, 17.45], [3.592, 8.482, 20.897], [1.771, -0.69, 19.022], [1.902, 3.208, 17.183], [3.581, 5.749, 18.602], [8.844, 9.597, 21.184], [0.096, 8.483, 20.898], [1.843, 4.347, 21.184], [7.092, 3.234, 20.895], [7.452, 7.562, 17.7], [6.933, 4.725, 16.941], [3.721, 1.952, 16.994], [5.651, 8.315, 15.347], [1.854, 4.552, 19.06], [8.842, 0.465, 22.657], [0.091, 5.758, 20.7], [0.19, 4.688, 17.005], [7.258, 9.558, 14.33], [6.984, 2.202, 17.034], [1.68, 7.811, 15.301], [0.059, 8.15, 13.659], [0.089, 1.643, 15.002], [2.529, 5.17, 14.792], [6.519, 6.264, 14.915], [3.005, 5.166, 9.301], [4.488, 1.234, 11.719], [3.77, 8.148, 14.244], [7.158, -0.438, 16.95], [5.1, 6.961, 18.198], [8.501, 3.298, 12.917], [9.765, 1.376, 12.766]]}, "notes_on_the_results": {"known_limit": "Where our DFT code holds a lanthanide's 4f shell in the core, it uses pslibrary's PAW files with an added f projector. That projector was set by agreement with VASP, so a repeat in VASP isn't wholly independent. "}, "run_times": ["melt and quench of 2 cells with the learned potential PET-MAD, 64 runs (158 atoms): 2,491 to 6,196 s each on 4 vCPUs (AMD EPYC, Intel Xeon).", "r²SCAN relaxation in our DFT code, 127 runs (158 atoms): 100 to 1,220 s each on 16 vCPUs (AMD EPYC, Intel Xeon).", "HSE06 single point in our DFT code, 4 runs (158 atoms): 748 to 918 s each on 16 vCPUs (Intel Xeon)."]}